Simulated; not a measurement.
{"formula": "La2Rh3IrGa4", "space_group": "P-4m2", "property": "plasma frequency and Fermi velocity", "method": {"name": "r²SCAN", "program": "The DFT code and BoltzTraP2 26.3.1", "known_error": "In our tests on 28 metals, its plasma frequencies missed the measured ones by 13% in the median and were mostly too high, most of all in the magnets Fe and FeSn, at 1.7 and 2.6 times the measured."}, "notes": ["BoltzTraP2 interpolated the bands from 276 irreducible k-points. The sums over the Fermi surface are at 300 K, without spin–orbit coupling. The plasma frequency is Drude's, unscreened. All electrons are taken to have one mean free path λ, which isn't calculated. Correlations that make electrons heavier are left out."], "structure": {"cell": {"a": 4.331, "c": 10.05}, "sites": [["La", "2g", 0, 0.5, 0.2387], ["Rh", "1a", 0, 0, 0], ["Rh", "2g", 0, 0.5, 0.6259], ["Ir", "1b", 0.5, 0.5, 0], ["Ga", "1c", 0.5, 0.5, 0.5], ["Ga", "1d", 0, 0, 0.5], ["Ga", "2g", 0, 0.5, 0.8761]], "relaxed_in": "r²SCAN", "starting_structure": "a calculated one from the Alexandria database"}, "values": {"plasma_frequency_eV": 3.7, "rms_fermi_velocity_1e5_m_per_s": 4.74, "resistivity_times_mean_free_path_1e-16_ohm_m2": 17.6, "lowest_plasma_frequency_eV": 2.74, "highest_plasma_frequency_eV": 4.1, "resistivity_times_mean_free_path_along_best_axis_1e-16_ohm_m2": 14.4, "resistivity_times_mean_free_path_along_worst_axis_1e-16_ohm_m2": 31.7}, "ground_state": {"method": "r²SCAN", "program": "dft", "energy_above_hull_meV_per_atom": 12, "magnetic_order": "none"}, "notes_on_the_results": {"notes": ["The plasma frequency is 4.10 eV in the ab plane and 2.74 along c, with a root mean square of 3.70. On their own k-mesh, these sums have 0.44 states per eV and atom at the Fermi level.", "The resistivity times λ is 14.4 × 10⁻¹⁶ Ω m² in the ab plane and 31.7 along c, with a harmonic mean of 17.6.", "The remaining notes are on the crystal's structure and ground state.", "Another structure of this formula, one built by analogy with a form of La₂Rh₃IrGe₄, in space group P-4m2 too but with its atoms arranged differently, lies 12 meV per atom below the crystal."]}, "run_times": {"this_property": ["r²SCAN single point with band energies (10 atoms, 256 k-points, bands at 50 k-points): 34 s on 4 vCPUs (AMD EPYC).", "r²SCAN single point with band energies, 4 runs (10 atoms, 256 k-points): from 14 s (bands at 126 k-points) to 38 s (bands at 320 k-points) on 16 vCPUs (AMD EPYC), summing to 1.8 min.", "BoltzTraP2, band interpolation and Boltzmann transport, 3 runs (10 atoms, 9 bands): from 4 s (50 irreducible k-points) to 4 s (276 irreducible k-points) on 4 vCPUs (Intel Xeon), summing to 12 s.", "Together these used 32 vCPU-minutes."]}}